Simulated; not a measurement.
{"compound": "Nb4F20", "formula": "F20Nb4", "g_per_mol": 751.6, "ligands_with_charges_guessed_from_their_bond_lengths": {"F": "[F-], bound 16 by 1 F, 4 by 1 F to 2 metal atoms"}, "crystal": "The start is a measured structure (Edwards, 1964, Journal of the Chemical Society 1964 3714; COD 1535949). As it's used here, it's in C2/m and is made of molecules, with 1 F20Nb4 in a primitive cell.", "method": "Plane-wave PAW DFT in VASP 6.6.1, at 520 eV, without spin–orbit coupling. rev-vdW-DF2 relaxed the crystal, with its cell and in its starting symmetry unless a mode at Γ proved clearly unstable, and the free molecule. r²SCAN-D4, r²SCAN+rVV10 and, in all but the dearest crystals, PBE0-D4 are single points on those structures. The compound is taken to stay this crystal and to evaporate whole: melting, other crystal forms, the loss of a ligand and decomposition weren't calculated, so a value doesn't show that it can be sublimed. Each molecule is in a cube that keeps it over 9 Å from its images, with a dipole correction. The crystal's k-mesh is 3×2×2 for its energies, in a primitive cell of 5.1×8.7×8.7 Å. PBE0's exact exchange is cut off at 7 Å in both phases. No other size of molecule was tried in the vapour. Every method shares rev-vdW-DF2's harmonic vibrations. The crystal has no thermal expansion or disorder, which overstates the entropy of sublimation and the pressure. The gas is ideal, with one conformer and any mirror image. Above its melting point the real pressure is the liquid's, which is lower. The vibrations come from finite differences, of 0.015 Å in the gas and 0.015 Å in the crystal, in a cell of 120 atoms at one k-point, with Phonopy and no dipole–dipole correction. Imaginary modes count as real, and none as under 8 cm⁻¹.", "known_errors": ["In a check against measurements, rev-vdW-DF2 met our marks for enthalpies and temperatures, but missed our mark for changes between like compounds. They're mostly halides, carbonyls, cyclopentadienyls and β-diketonates, with no amide or alkoxide. Some vibrations, single points and gases' shapes were redone after its first scores.", "On 69 measured crystals the enthalpy's mean error was 13% in rev-vdW-DF2, 13% in r²SCAN-D4, 19% in r²SCAN+rVV10 and 11% in PBE0-D4, with biases of +8%, +3%, +17% and +3%. Part of that is the measurements', as two of one compound differ by 13% on average, in the 39 that have several. In rev-vdW-DF2 the change between 92 like pairs was off by 14 kJ/mol (81% of its mean size), with the right sign in 40 of the 53 changes of 10 kJ/mol or more.", "On 29, the kelvins at which a measured pressure is reached were off by 8%, 12%, 8% and 12%, in that order of methods, and the pressures by a mean 1.0, 1.6, 1.0 and 1.7 powers of ten. For the 16 metal-organics, hypothetical packings included, log10 of the calculated pressure over the measured one averaged +1.2, +1.9, +0.1 and +2.4, and 9 M(acac)3's entropies of sublimation were 12 to 20% too high, which r²SCAN+rVV10's high enthalpies offset.", "Hypothetical packings were off by 24% in 25 enthalpies and 15% in 6 temperatures, in rev-vdW-DF2. The worst temperature, ZrBr4's, was off by -44%.", "A second DFT program, our DFT code, repeated 44 early crystals' static energies on the same structures. It differed by a mean 1.5% in r²SCAN+rVV10, but was always lower in rev-vdW-DF2: by 4 to 7% for compounds with carbon, and by up to 18% for halides.", "In small crystals, 680 eV (six tested) or finer grids (five) moved the static energies by 0.6% at most. Another 3 Å on the least vacuum and the mesh's least repeat (eleven) moved them by up to 0.3%, or 2% in SbI3. A larger cell for the vibrations moved six crystals' entropies by up to 1.6%, and their lowest optical modes by up to 7%, but in 39 whose first cell had forces of over 0.04 eV/Å it moved the entropy by up to 6%, and in 17 of those a low mode by 10 to 58%. ", "For a random 30 early molecules of over 35 atoms, a longer search of the gas's shapes, from another seed, gained at most 0.6 kJ/mol (0.3% of the static energy). "], "spin": {"net_unpaired_electrons": "0", "about": "No other spin of the crystal's own molecule was calculated. The monomer's spin was chosen separately."}, "sublimation": [{"change": "Nb4F20, crystal → Nb4F20, gas", "static_energy_kJ_per_mol": {"rev-vdW-DF2": 112.8, "r²SCAN-D4": 125.9, "r²SCAN+rVV10": 165.6, "PBE0-D4": 98.5, "range": "67.1 kJ/mol, 53% of their mean size"}, "enthalpy_at_298_K_kJ_per_mol": {"rev-vdW-DF2": 108.2, "r²SCAN-D4": 121.3, "r²SCAN+rVV10": 161.0, "PBE0-D4": 93.9, "range": "67.1 kJ/mol, 55% of their mean size"}, "entropy_at_298_K_and_1_bar_J_per_mol_K": 292, "zero_point_change_kJ_per_mol": -4.2}, {"change": "1/4 Nb4F20, crystal → NbF5 (the monomer), gas", "static_energy_kJ_per_mol": {"rev-vdW-DF2": 82.8, "r²SCAN-D4": 95.8, "r²SCAN+rVV10": 110.3, "PBE0-D4": 81.1, "range": "29.2 kJ/mol, 32% of their mean size"}, "enthalpy_at_298_K_kJ_per_mol": {"rev-vdW-DF2": 78.3, "r²SCAN-D4": 91.2, "r²SCAN+rVV10": 105.7, "PBE0-D4": 76.5, "range": "29.2 kJ/mol, 33% of their mean size"}, "entropy_at_298_K_and_1_bar_J_per_mol_K": 183, "zero_point_change_kJ_per_mol": -2.9}], "vapour_pressure_over_the_crystal": {"°C": [-25, 25, 75], "log10_Pa": {"rev-vdW-DF2": [-1.8, 1.5, 4.1], "r²SCAN-D4": [-4.6, -0.8, 2.1], "r²SCAN+rVV10": [-7.7, -4.0, -1.3], "PBE0-D4": [0.5, 3.8, 6.2], "range": [8.2, 7.8, 7.5]}, "K_at_which_it_is_133_Pa_(1_Torr)": {"rev-vdW-DF2": 310, "r²SCAN-D4": 349, "r²SCAN+rVV10": 444, "PBE0-D4": 270, "range": "174 K, 51% of their mean size"}, "share_of_the_molecules_there": {"Nb4F20": {"rev-vdW-DF2": 0.82, "r²SCAN-D4": 0.94, "r²SCAN+rVV10": 0.14, "PBE0-D4": 1.0}, "NbF5 (the monomer)": {"rev-vdW-DF2": 0.18, "r²SCAN-D4": 0.058, "r²SCAN+rVV10": 0.86, "PBE0-D4": 0.0044}}}, "parts_of_the_first_static_energy_kJ_per_mol": {"parting_the_rigid_molecules_in_rev-vdW-DF2": 118.1, "their_relaxing_in_the_gas_in_rev-vdW-DF2": -5.3, "the_D4_term_of_r²SCAN-D4": 55.6, "the_D4_term_of_PBE0-D4": 107.5}, "in_rev-vdW-DF2": {"mean_bonds_Å": {"measured": {"Nb–F": 1.877}, "relaxed_crystal": {"Nb–F": 1.935}, "gas": {"Nb–F": 1.934}}, "crystal": {"density_g_per_cm3": 3.555, "short_contacts_between_molecules_Å": {"F···F": 2.67, "Nb···F": 3.45}, "lowest_optical_modes_at_Γ_cm-1": "38 57 57 61 68 70 72 80 88 90 93 97", "space_group": "C2/m", "hall_symbol": "-C 2y", "cell_Å_and_degrees": [9.623, 14.478, 5.077, 90.0, 96.931, 90.0], "fractional_sites": "Nb 0.2599 0.0000 0.7431; Nb 0.5000 0.7030 0.0000; F 0.3409 0.0000 0.0993; F 0.1311 0.0000 0.4376; F 0.3678 0.0964 0.6443; F 0.6085 0.6850 0.3276; F 0.3802 0.7872 0.1267; F 0.1220 0.0956 0.8788"}, "gas": {"Nb4F20": {"search": "The learned potential OrbMol-v2 relaxed 8 shaken starts, with any groups turned, and no other isomer tried. DFT relaxed the shape that it has in the crystal's start, and the potential's lowest. The second ended lower, by 0.6 kJ/mol.", "ligand_atoms_at_bonding_distance": "Nb has 6 F (×4)", "dipole_D": 0.0, "symmetry_within_0.3_Å": {"symmetry_number": 2}, "lowest_modes_cm-1": "12i 13 13 30 35 43 44 55 67 78 82 104", "structure_Å": "Nb -2.051 -0.813 1.747; Nb -0.897 -2.027 -1.997; Nb 0.897 2.027 1.997; Nb 2.051 0.813 -1.747; F -0.430 -1.719 1.939; F -3.284 0.409 1.061; F -3.139 -2.303 1.684; F -2.307 -0.425 3.534; F -0.081 -3.150 -0.745; F -0.051 -2.719 -3.484; F -1.521 -0.470 -2.819; F -2.472 -2.981 -2.130; F 1.521 0.470 2.819; F 2.472 2.981 2.130; F 0.081 3.150 0.745; F 0.051 2.719 3.484; F 3.284 -0.409 -1.061; F 2.307 0.425 -3.534; F 3.139 2.303 -1.684; F 0.430 1.719 -1.939; F -1.633 -1.092 -0.282; F -0.778 0.840 1.621; F 0.778 -0.840 -1.621; F 1.633 1.092 0.282"}, "NbF5 (the monomer)": {"search": "The learned potential OrbMol-v2 relaxed 32 shaken starts, with its groups turned and its ligands swung about the metal. DFT relaxed the shape that it has in the crystal's start, and the potential's lowest. They ended within 0.3 kJ/mol.", "net_unpaired_electrons": 0, "ligand_atoms_at_bonding_distance": "Nb has 5 F", "dipole_D": 0.0, "symmetry_within_0.3_Å": {"symmetry_number": 6}, "lowest_modes_cm-1": "96 96 209 209 242 266 266 608 681 694 714 714", "structure_Å": "Nb 0.000 0.000 0.000; F 0.422 1.579 0.872; F -1.446 -1.011 0.563; F 1.024 -0.568 -1.435; F 1.123 -0.950 1.177; F -1.123 0.950 -1.177"}}}, "doubts": ["Some of these results are doubtful; see the notes after them."], "notes_on_the_results": {"doubts": ["Free Nb4F20 has 3 modes under 15 cm⁻¹ in size. Unless it's only a group's turning, such a mode swings too far in the harmonic model, and each may overstate the pressure two to four times."]}, "run_times": ["r²SCAN single point on a molecule, to choose its spin, in VASP, 2 runs (6 to 24 atoms): 44 to 79 s each on 16 vCPUs (AMD EPYC).", "rev-vdW-DF2 relaxation of a crystal and its cell in VASP (24 atoms): 364 s on 16 vCPUs (AMD EPYC).", "rev-vdW-DF2 force constants of a crystal by finite differences in VASP (120 atoms): 6,312 s on 16 vCPUs (AMD EPYC).", "phonons and free energies from the force constants, in Phonopy (24 atoms): 3 s on 4 vCPUs (AMD EPYC).", "single points on a crystal, up to r²SCAN+rVV10, in VASP (24 atoms): 244 s on 16 vCPUs (AMD EPYC).", "single points on a crystal, up to PBE0, in VASP (24 atoms): 2,713 s on 16 vCPUs (AMD EPYC).", "rev-vdW-DF2 single point on a molecule in its crystal's shape, in VASP (24 atoms): 143 s on 16 vCPUs (Intel Xeon).", "a search of a molecule's shapes, with the learned potential OrbMol-v2, 2 runs (6 to 24 atoms): 20 to 43 s each on 8 vCPUs (AMD EPYC).", "rev-vdW-DF2 relaxation of a molecule in VASP, 4 runs (6 to 24 atoms): 259 to 3,567 s each on 16 vCPUs (AMD EPYC).", "rev-vdW-DF2 force constants of a molecule by finite differences in VASP, 2 runs (6 to 24 atoms): 782 to 1,976 s each on 16 vCPUs (AMD EPYC).", "single points on a molecule, up to r²SCAN+rVV10, in VASP, 2 runs (6 to 24 atoms): 133 to 740 s each on 16 vCPUs (AMD EPYC, Intel Xeon).", "single points on a molecule, up to PBE0, in VASP, 2 runs (6 to 24 atoms): 88 to 378 s each on 16 vCPUs (AMD EPYC, Intel Xeon)."]}